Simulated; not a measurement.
{"formula": "La2OSeF2", "space_group": "R-3m", "property": "point defect", "of": {"defect": "La vacancy", "site": ["La", "6c", 0, 0, 0.1332]}, "method": {"name": "DD-RSH-CAM supercell at one k-point, with the atoms held where r²SCAN left them after a search in PBEsol, and corrected for its size", "program": "VASP 6.6.1, with our DFT code for the band gap and the permittivities, and pydefect 0.10.1 for the correction", "known_error": "This sort of defect wasn't checked systematically, but donors' levels deeper than 0.1 eV were 0.4 eV from measured ones on average, and anion vacancies' 0.2 eV."}, "notes": ["Only the nearest neighbours are listed, so longer bonds may be left out.", "In our tests on nine oxides of Zn, Cd or main-group metals, DD-RSH-CAM's gap was always wider than the measured one, by 0.7 eV on average. So this gap may be too wide, and levels may lie nearer one edge or both than is given.", "The remaining notes are on the crystal's structure and ground state.", "The gap in r²SCAN is typically 20 to 30% too narrow, by our tests."], "caution": "Some of these results are doubtful; see the notes after them.", "structure": {"cell": {"a": 4.154, "c": 44.643}, "sites": [["La", "6c", 0, 0, 0.1332], ["La", "6c", 0, 0, 0.2934], ["O", "6c", 0, 0, 0.1862], ["Se", "6c", 0, 0, 0.4207], ["F", "6c", 0, 0, 0.0358], ["F", "6c", 0, 0, 0.348]], "relaxed_in": "r²SCAN", "starting_structure": "a calculated one from the Open Quantum Materials Database"}, "values": {"host_band_gap_eV": 4.51, "stable_charges": [1, -3], "further_charges_may_be_stable": true, "transition_levels": [{"charges": "+1/-3", "above_valence_band_eV": 1.55, "below_conduction_band_eV": 2.96}]}, "ground_state": {"method": "r²SCAN", "program": "our DFT code", "energy_above_hull_meV_per_atom": 16, "magnetic_order": "none"}, "notes_on_the_results": {"notes": ["Charges from +1 to −3 were calculated, in a supercell of 84 atoms whose images lie 11.0 Å apart. There, at one mean-value k-point, away from Γ, VASP relaxed 28 defect structures with PBEsol, and then, with r²SCAN, the best at each charge that the defect held. A relaxation stops, often at its first step in the second functional, once it is predicted to gain under 4 meV more in the first or 8 meV in the second, and that gain is counted. One that runs out of steps may have up to 50 meV left. The size correction (after Kumagai and Oba) uses a static permittivity of 15.7 to 15.9 by axis. Of two sites it is on the one that is lowest at a charge of −3, by 0.01 eV in PBEsol. Its other charges were started only there, and on another site its levels may differ.", "VASP then ran DD-RSH-CAM on six of the defect's structures and on the perfect cell, with the atoms held. Those are the states that were stable in r²SCAN or might become so, and the hybrid hasn't tested any other charge. The valence-band top is the perfect cell's highest level, moved by r²SCAN's step from its k-point to the true top, and the gap of 4.5 eV is DD-RSH-CAM's by our DFT code. DD-RSH-CAM's share of exact exchange falls from 100% at short range to 22% at long range, which is the inverse of the crystal's electronic permittivity, and is half way between at 0.4 Å.", "As the Fermi level rises through the gap, the defect's charge goes from +1 to −3. (+1/−3) lies 1.55 eV above the valence-band top and 2.96 eV below the conduction-band bottom. It takes more than one electron at once (negative U), and there the charge 0 lies 0.41 eV higher, −1 lies 0.07 eV higher and −2 lies 0.34 eV higher.", "Counting from the valence-band top, the study from r²SCAN's energies, in HSE06's gap of 3.8 eV, has (+1/−2) at 0.90 eV; (−2/−3) at 1.17 eV. That puts (+1/−2) 2.86 eV and (−2/−3) 2.59 eV below HSE06's conduction-band bottom. That study's energy at a charge of −2 isn't plain r²SCAN's, whose self-interaction tends to spread a carrier. The trapped hole's energy is taken from its orbital, as calculated in the same structure without that carrier.", "At a charge of −3, its 4 nearest O (at first 2.37 to 2.48 Å away) move by 0.2 to 0.5 Å outwards. At a charge of +1, one Se atom nearby moves 2.4 Å towards the site, and then has 2 Se at 2.39 Å.", "With self-interaction taken out, the study in r²SCAN traps a hole 1.17 eV from the valence-band top, at a charge of −2. Methods can differ by half an eV or more on such a carrier, even on one structure.", "At a charge of +1 at least one starting structure didn't settle, or rearranged the whole cell, and is left out. At a charge of −1 or above, the vacancy's holes can bond the anions around it in many ways. So further starting structures brought those anions together, or moved one towards the empty site. The most promising new structures, if any, were also relaxed in r²SCAN, and count where it finds them clearly lower. A still lower one isn't ruled out. Much of the conduction-band bottom lies on La, whose 4f levels r²SCAN misplaces, so the defect's levels are less sure than usual.", "The remaining notes are on the crystal's structure and ground state.", "The crystal lies 16 meV per atom above another structure of this formula, one from OQMD in space group P6_3/m."]}, "run_times": {"this_property": ["Our DFT code, r²SCAN DFPT permittivity and Born charges with their ground state (12 atoms, 49 k-points, further k-points of its own for the field's response): 17 s on 16 vCPUs (AMD EPYC).", "Our DFT code, RPA@r²SCAN dielectric matrix at one q-point with its ground state (12 atoms, 4 k-points, 927 empty bands, 150 eV screening cutoff): 15 s on 16 vCPUs (AMD EPYC).", "Our DFT code, DD-RSH-CAM single point (12 atoms, 25 k-points): 31 s on 16 vCPUs (AMD EPYC).", "Our DFT code, DD-RSH-CAM's screened stand-in single point with band energies (12 atoms, 25 k-points, bands at 3 k-points): 36 s on 16 vCPUs (AMD EPYC).", "Our DFT code, r²SCAN single point (12 atoms, 49 k-points): 5 s on 4 vCPUs (AMD EPYC).", "Our DFT code, HSE06 single point with band energies (12 atoms, 25 k-points, bands at 3 k-points): 45 s on 16 vCPUs (AMD EPYC).", "Our DFT code, r²SCAN single point with band energies (12 atoms, 100 k-points, bands at 4 k-points): 11 s on 4 vCPUs (AMD EPYC).", "Our DFT code, r²SCAN DFPT Γ-point phonons, permittivity and Born charges with their ground state (12 atoms, 49 k-points, further k-points of its own for the field's response): 29 s on 16 vCPUs (AMD EPYC).", "pydefect, finite-size charge corrections, 40 runs: 2 to 7 s each on 4 vCPUs, summing to 97 s.", "Its runs, timed or not, include those on the perfect crystal, and the semilocal search for the defect's structures."]}}